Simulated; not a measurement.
{"formula": "Fe3RhN", "space_group": "Pm-3m", "property": "orbital make-up of the electronic states", "method": {"name": "r²SCAN, with Löwdin's projections of the states", "program": "our DFT code", "known_error": "In our tests on 61 crystals, our DFT code and VASP agreed within 0.05 eV on a centre and 1 point on a share nine times in ten, but another choice of orbitals often changes a share by 10 to 60% of itself, and typically moves a centre by 0.1 eV, or by 0.3 for an early metal's d and 0.7 for a metal's p."}, "notes": ["Our DFT code projects the states on free atoms' orbitals, made orthogonal by Löwdin's method, and our own script averages over energy, so counts and shares are approximate.", "A shell's centre is the mean energy of the middle 80% of its filled states, over all its element's atoms, and its marks are the means around their 10% and 90% points. Its count includes its share of the bonds, so a formally empty shell has one too.", "What a shell has below the lowest energy that is counted, as in the 2s bands of N, O and F, is left out, so its count can be short.", "Energies are from the Fermi level, and states are counted down to −12 eV. A shell may have gaps between its marks, so its centre is a mean and needn't be a level. Weight in a distant band can pull a mark far out, and the centre too.", "Densities of states are of both spins, and are converged to about 5%, except beside narrow peaks and in dips. Those at the Fermi level are averaged over about 0.1 eV, so beside a steep edge they take in its tail.", "The rest of the states lies in shells that aren't named, such as most elements' outer s, or in no orbital, as between the atoms. Most metals' empty p shells aren't projected on, so their neighbours' counts and shares take in part of that weight.", "The remaining notes are on the crystal's structure and ground state.", "r²SCAN can give a metal moments that are too large, or that the real one lacks, and can choose the wrong order."], "caution": "The crystal's structure or ground state is in some doubt; see the notes after the results.", "values": {"filled_shells": {"Fe 3d": {"electrons_per_atom": 6.5, "centre_eV": -3.26, "lower_mark_eV": -5.8, "upper_mark_eV": -0.9}, "Rh 4d": {"electrons_per_atom": 8.5, "centre_eV": -2.47, "lower_mark_eV": -4.6, "upper_mark_eV": -0.9}, "N 2p": {"electrons_per_atom": 4.4, "centre_eV": -6.64, "lower_mark_eV": -8.4, "upper_mark_eV": -2.3}}, "states_at_the_fermi_level_per_eV_per_atom": 0.61, "mean_states_per_eV_per_atom_in_ranges_from_the_fermi_level": {"−1.5 to 0 eV": 0.79, "−0.3 to 0 eV": 0.73, "0 to 0.3 eV": 0.59, "0 to 1.5 eV": 0.76}, "shares_at_the_fermi_level_percent": {"Fe 3d": 80, "Rh 4d": 13, "N 2p": 3, "the rest": 4}, "states_at_the_fermi_level_per_eV_per_atom_of_its_element": {"Fe 3d": 0.82, "Rh 4d": 0.38, "N 2p": 0.1}}, "structure": {"cell": {"a": 3.837}, "sites": [["Fe", "3c", 0, 0.5, 0.5], ["Rh", "1a", 0, 0, 0], ["N", "1b", 0.5, 0.5, 0.5]], "relaxed_in": "r²SCAN", "starting_structure": "a calculated one from the Materials Project"}, "ground_state": {"method": "r²SCAN", "program": "our DFT code", "energy_above_hull_meV_per_atom": 42, "magnetic_order": "ferromagnetic"}, "notes_on_the_results": {"notes": ["Within 1.5 eV of the Fermi level the density of states, per eV and atom and averaged over about 0.1 eV, is highest (1.08) at +1.30 eV. Within 1.5 eV of the Fermi level it is lowest (0.50) at −0.40 eV.", "The remaining notes are on the crystal's structure and ground state.", "The ground state leaves out spin–orbit coupling, which is strong on Rh, and can change or remove the moments, and with them the order and any gap."]}, "run_times": {"this_property": ["Our DFT code, r²SCAN single point with density of states (5 atoms, 9×9×9 k-mesh, 17×17×17 k-mesh for the density of states, spin-polarised): 14 s on 4 vCPUs (AMD EPYC)."]}}